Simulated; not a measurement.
{"formula": "AlF3", "space_group": "Cmcm", "property": "point defect", "of": {"defect": "Si on Al's site", "site": ["Al", "8d", 0.25, 0.25, 0]}, "method": {"name": "HSE06 supercell at one k-point, with the atoms held where r²SCAN left them after a search in PBEsol, and corrected for its size", "program": "VASP 6.6.1, with our DFT code for the band gap and the permittivities, and pydefect 0.10.1 for the correction", "known_error": "Twenty donors' levels were 0.13 eV from measured ones on average, but the eight deeper than 0.1 eV were 0.3 off and the worst 1.2."}, "notes": ["Only the nearest neighbours are listed, so longer bonds may be left out.", "The remaining notes are on the crystal's structure and ground state.", "A real form can lie above another if it is made at high pressure or temperature. DFT can also misrank two forms, as r²SCAN puts rutile above anatase, and hcp Co above bcc.", "The gap of a halide in r²SCAN is typically 25 to 35% too narrow, by our tests."], "caution": "Some of these results are doubtful; see the notes after them.", "structure": {"cell": {"a": 6.927, "b": 11.936, "c": 7.083}, "sites": [["Al", "4a", 0, 0, 0], ["Al", "8d", 0.25, 0.25, 0], ["F", "4c", 0, 0.0274, 0.25], ["F", "8f", 0, 0.2861, 0.0355], ["F", "8g", 0.2223, 0.7269, 0.25], ["F", "16h", 0.1841, 0.1051, 0.5313]], "relaxed_in": "r²SCAN", "starting_structure": "a measured one from the Crystallography Open Database"}, "values": {"host_band_gap_eV": 10.26, "stable_charges": [1, -1], "transition_levels": [{"charges": "+1/-1", "above_valence_band_eV": 8.53, "below_conduction_band_eV": 1.72}]}, "ground_state": {"method": "r²SCAN", "program": "our DFT code", "energy_above_hull_meV_per_atom": 8, "magnetic_order": "none"}, "notes_on_the_results": {"notes": ["Charges from +1 to −1 were calculated, in a supercell of 72 atoms whose images lie 9.9 Å apart. There, at one mean-value k-point, away from Γ, VASP relaxed ten defect structures with PBEsol, and then, with r²SCAN, the best at each charge that the defect held. A relaxation stops, often at its first step in the second functional, once it is predicted to gain under 4 meV more in the first or 8 meV in the second, and that gain is counted. One that runs out of steps may have up to 50 meV left. The size correction (after Kumagai and Oba) uses a static permittivity of 4.1 to 4.3 by axis. Of two sites it is on the one that is lowest at a charge of +1, by 0.01 eV in PBEsol. Its other charges were started only there, and on another site its levels may differ.", "VASP then ran HSE06 on three of the defect's structures and on the perfect cell, with the atoms held. Those are the states that were stable in r²SCAN or might become so, and the hybrid hasn't tested any other charge. The valence-band top is the perfect cell's highest level, moved by r²SCAN's step from its k-point to the true top, and the gap of 10.3 eV is HSE06's by our DFT code.", "As the Fermi level rises through the gap, the defect's charge goes from +1 to −1. (+1/−1) lies 8.53 eV above the valence-band top and 1.72 eV below the conduction-band bottom. It takes more than one electron at once (negative U), and there the charge 0 lies 0.59 eV higher.", "Counting from the valence-band top, the study from r²SCAN's energies, in the same gap, has (+1/−1) at 8.60 eV.", "At a charge of +1, it has 6 F at 1.71 Å, where Al had 6 F at 1.80 Å. At a charge of −1, it has 5 F at 1.89 to 2.23 Å, where Al had 6 F at 1.80 Å (of which 1 F is now 2.35 Å away), and 2 F atoms have moved 0.7 to 0.8 Å away from the defect's site.", "HSE06 often makes so wide a gap too narrow, by a few tenths of an eV or, in the widest, by over 2 eV, so levels may lie further from one edge or both than is given, and one just inside the true gap may be missed.", "The remaining notes are on the crystal's structure and ground state.", "The crystal lies 8 meV per atom above another structure of this formula, a measured one (COD 1000467) in space group R-3c."]}, "run_times": {"this_property": ["Our DFT code, r²SCAN single point (24 atoms, 36 k-points): 9 s on 4 vCPUs (AMD EPYC).", "Our DFT code, HSE06 single point with band energies (24 atoms, 3×3×3 k-mesh, bands at 1 k-point): 30 s on 16 vCPUs (AMD EPYC).", "Our DFT code, r²SCAN single point with band energies (24 atoms, 84 k-points, bands at 4 k-points): 16 s on 4 vCPUs (AMD EPYC).", "Our DFT code, r²SCAN DFPT Γ-point phonons, permittivity and Born charges with their ground state (24 atoms, 36 k-points, further k-points of its own for the field's response): 34 s on 16 vCPUs (AMD EPYC).", "pydefect, finite-size charge corrections, 11 runs: 2 to 3 s each on 4 vCPUs (AMD EPYC), summing to 27 s.", "Its runs, timed or not, include those on the perfect crystal, and the semilocal search for the defect's structures."]}}